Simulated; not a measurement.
{"formula": "MnTiO3", "space_group": "R-3", "property": "the band gap in LAK, TASK, mTASK or HLE17, semilocal stand-ins for a hybrid", "method": {"name": "a meta-GGA made for gaps, starting from the crystal as relaxed in r²SCAN+U (U = 1.7 eV on Mn and 1.4 eV on Ti)", "program": "VASP 6.6.1", "settings": {"functional": "LAK"}, "run_in": "LAK", "in_general": "Each meta-GGA is self-consistent on the ground state's structure and magnetic order, without spin–orbit coupling. In our tests against measured gaps, mean errors for s–p semiconductors and wide-gap insulators were: TASK +0.1 and −0.5 eV, mTASK +0.4 and +0.5, LAK −0.2 and −2.4, HLE17 −0.3 and −1.7, and r²SCAN −0.6 and −2.5. All were low for oxides with empty d shells, and TASK averaged −0.7 in oxides and fluorides. VASP gives the levels, and our own scripts find the band edges. Any check in GPAW calls Libxc through a wrapper of our own for LAK and HLE17, and makes some of its PAW files afresh."}, "values": {"band_gap_in_LAK_in_eV": 2.19, "excess_of_the_least_direct_gap_over_the_band_gap_in_LAK_in_eV": 0.06}, "structure": {"cell": {"a": 5.143, "c": 14.29}, "sites": [["Mn", "6c", 0, 0, 0.1408], ["Ti", "6c", 0, 0, 0.3525], ["O", "18f", 0.015, 0.3775, 0.9227]], "relaxed_in": "r²SCAN+U (U = 1.7 eV on Mn and 1.4 eV on Ti)", "starting_structure": "a measured one from the Crystallography Open Database"}, "notes_on_the_results": {"notes": ["Band gap in LAK, by VASP, on the structure and in the magnetic order that r²SCAN+U gave: 2.19 eV, indirect, from a point near k = (0.42, −0.04, 0.76) to a point near k = (0.1, 0.39, 0.62). The least direct gap is 2.25 eV, at a point near k = (0.11, 0.39, 0.21). Here k is in the reciprocal axes of the conventional cell.", "Band gap in r²SCAN+U itself, by our DFT code in the ground state: 2.64 eV, indirect, from a point near k = (0.43, −0.03, 0.73) to a point near k = (0.09, 0.39, 0.54).", "Moments within atomic spheres in LAK: Mn 4.12 μB (r²SCAN+U has 4.15)."]}, "run_times": {"this_calculation": ["VASP, LAK ground state and band-edge search, including its r²SCAN start (10 atoms, 98 k-points, spin-polarised): 12 min on 16 vCPUs (AMD EPYC)."]}}